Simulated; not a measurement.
{"formula": "La8Sb4AsSe3", "space_group": "R-3m", "property": "plasma frequency and Fermi velocity", "method": {"name": "r²SCAN+rVV10", "program": "The DFT code and BoltzTraP2 26.3.1", "known_error": "In our tests on 28 metals, its plasma frequencies missed the measured ones by 13% in the median and were mostly too high, most of all in the magnets Fe and FeSn, at 1.7 and 2.6 times the measured."}, "notes": ["BoltzTraP2 interpolated the bands from 891 irreducible k-points. The sums over the Fermi surface are at 300 K, without spin–orbit coupling. The plasma frequency is Drude's, unscreened. All electrons are taken to have one mean free path λ, which isn't calculated. Correlations that make electrons heavier are left out."], "values": {"plasma_frequency_eV": 3.54, "rms_fermi_velocity_1e5_m_per_s": 6.38, "resistivity_times_mean_free_path_1e-16_ohm_m2": 25.4, "lowest_plasma_frequency_eV": 3.51, "highest_plasma_frequency_eV": 3.6, "resistivity_times_mean_free_path_along_best_axis_1e-16_ohm_m2": 25.2, "resistivity_times_mean_free_path_along_worst_axis_1e-16_ohm_m2": 25.5}, "structure": {"cell": {"a": 8.948, "c": 21.838}, "sites": [["La", "6c", 0, 0, 0.2474], ["La", "18h", 0.1647, 0.8353, 0.5797], ["Sb", "3a", 0, 0, 0], ["Sb", "9e", 0.5, 0, 0], ["As", "3b", 0, 0, 0.5], ["Se", "9d", 0.5, 0, 0.5]], "relaxed_in": "r²SCAN+rVV10", "starting_structure": "a calculated one from the Alexandria database"}, "ground_state": {"method": "r²SCAN+rVV10", "program": "dft", "energy_above_hull_meV_per_atom": 12, "magnetic_order": "none"}, "notes_on_the_results": {"notes": ["The plasma frequency is 3.51 eV in the ab plane and 3.60 along c, with a root mean square of 3.54. On their own k-mesh, these sums have 0.37 states per eV and atom at the Fermi level.", "The resistivity times λ is 25.5 × 10⁻¹⁶ Ω m² in the ab plane and 25.2 along c, with a harmonic mean of 25.4."]}, "run_times": {"this_property": ["r²SCAN+rVV10 single point with band energies, 9 runs (16 atoms, 98 k-points): from 15 s (bands at 28 k-points) to 2.4 min (bands at 891 k-points) on 16 vCPUs (AMD EPYC), summing to 12 min.", "BoltzTraP2, band interpolation and Boltzmann transport, 5 runs (16 atoms): from 3 s (6 bands, 28 irreducible k-points) to 8 s (6 bands, 891 irreducible k-points) on 4 vCPUs (AMD EPYC), summing to 21 s.", "Together these used 3.3 vCPU-hours."]}}